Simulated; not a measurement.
{"formula": "Sr2Zn4In3Sn", "space_group": "P-4m2", "property": "Bader charges", "method": {"name": "r²SCAN, with Bader's analysis of the density", "program": "our DFT code", "known_error": "In our tests on over 100 crystals, our DFT code's and VASP's mean charges of an element differed by 0.01 e in the median, and by about 0.3 e at most, in perchlorates, where our DFT code's match a calculation with all the electrons."}, "notes": ["Sites are numbered by element in the order of the structure's list, and are given only where an element's atoms differ by 0.05 e or more.", "A Bader charge is not an oxidation state: in a salt it's usually smaller, and in an alloy it also counts how the atoms share the space.", "Our own script averages the atoms' charges, and gives any maximum of the density on a bond between two like atoms of a non-metal or metalloid to those atoms.", "Electrons between the atoms, as in an electride, count as an atom's unless the density has a maximum there.", "The values leave out spin–orbit coupling."], "values": {"mean_charges_e": {"Sr": 1.39, "Zn": -0.3, "In": -0.38, "Sn": -0.44}, "charges_of_unlike_sites_e": {"Zn1": -0.23, "Zn2": -0.24, "Zn3": -0.36, "In1": -0.19, "In2": -0.48}, "mean_basin_volumes_Å3": {"Sr": 20.7, "Zn": 21.2, "In": 28.1, "Sn": 29.8}}, "structure": {"cell": {"a": 4.575, "c": 11.481}, "sites": [["Sr", "2g", 0, 0.5, 0.2449], ["Zn", "1a", 0, 0, 0], ["Zn", "1b", 0.5, 0.5, 0], ["Zn", "2g", 0, 0.5, 0.6409], ["In", "1c", 0.5, 0.5, 0.5], ["In", "2g", 0, 0.5, 0.8706], ["Sn", "1d", 0, 0, 0.5]], "relaxed_in": "r²SCAN", "starting_structure": "a calculated one from the Alexandria database"}, "ground_state": {"method": "r²SCAN", "program": "our DFT code", "energy_above_hull_meV_per_atom": 56, "magnetic_order": "none"}, "run_times": {"this_property": ["Our DFT code, r²SCAN single point with Bader charges (10 atoms, 384 k-points): 38 s on 4 vCPUs (AMD EPYC)."]}}